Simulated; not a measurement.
{"formula": "KMn2O4", "space_group": "P-1", "property": "magnetic ground state among collinear orders", "method": {"name": "r²SCAN+U (U = 1.7 eV on Mn)", "program": "dft", "known_error": "On oxides and halides with a U in our tests, it told rightly whether a magnet has a net moment or is an antiferromagnet in 158 of 184, missed measured ordered moments by 0.3 μB on average, and gave an order to 10 of 11 that really have none. Its competing phases and elements may have used any of our builds. Put on one zero, their energies agreed within 0.13 meV per atom in nine of ten, but about one magnetic run in fifty ended in another state."}, "notes": ["The moments are spins alone, and a site's is that within a sphere whose radius is about 0.4 of its atom's shortest bond.", "A label such as Mn1 counts that element's sites, in the structure's order.", "In our tests on oxides, the gap in r²SCAN with a U missed measured ones by 0.5 eV on average, and was about as often too wide as too narrow."], "caution": "Some of these results are doubtful; see the notes after them.", "values": {"magnetic_order": "antiferromagnetic", "kind_of_order_is_decided_in_this_method": true, "net_moment_μB_per_formula_unit": 0.0, "site_moments_μB": {"Mn1": [2.63, -2.63], "Mn2": [3.31, -3.31], "O2": [0.06, -0.06]}, "list_of_orders": [{"order": "the ground state's order (spins opposed in all of the Mn1–Mn2 pairs at 2.87 Å, all at 6.44 Å and none of the Mn1–Mn1 pairs at 6.50 Å)", "energy_meV_per_magnetic_atom": -21}, {"order": "spins opposed in all of the Mn1–Mn2 pairs at 2.87 Å, half at 6.44 Å and half of the Mn1–Mn1 pairs at 6.50 Å", "energy_meV_per_magnetic_atom": -21}, {"order": "spins opposed in all of the Mn1–Mn2 pairs at 2.87 Å, none at 6.44 Å and all of the Mn1–Mn1 pairs at 6.50 Å", "energy_meV_per_magnetic_atom": -21}, {"order": "parallel spins", "energy_meV_per_magnetic_atom": 0}]}, "structure": {"cell": {"a": 2.98, "b": 5.064, "c": 6.5, "alpha": 104.96, "beta": 91.25, "gamma": 93.48}, "sites": [["K", "1a", 0, 0, 0], ["Mn", "1f", 0.5, 0, 0.5], ["Mn", "1g", 0, 0.5, 0.5], ["O", "2i", 0.0251, 0.2081, 0.6545], ["O", "2i", 0.4653, 0.7408, 0.6638]], "relaxed_in": "r²SCAN+U (U = 1.7 eV on Mn)", "starting_structure": "a calculated one from the Materials Project"}, "ground_state": {"method": "r²SCAN+U", "program": "dft", "energy_above_hull_meV_per_atom": 33}, "notes_on_the_results": {"notes": ["By their coarse meshes of k-points, the list's energies can be several meV off.", "The crystal lies 33 meV per atom above another structure of this formula, one built by analogy with a form of NaFe₂O₄, in space group Pmmn.", "Spins are opposed in all of the Mn1–Mn2 pairs at 2.86 Å and in all of the Mn1–Mn1 pairs at 2.98 Å. The spins form alternating (110) layers, 2.5 Å apart.", "This is the lowest state found from 14 collinear starts. The list's distances and energies, per Mn, are from rougher runs with fewer k-points, on the structure relaxed from parallel spins. With the two compared states relaxed and with the full k-points, this state lies 22 meV per Mn below parallel spins. The list leaves out further states, from 0.0 up.", "The electrons with a U may settle in several states, and this is the lowest that a search found in this cell."]}}